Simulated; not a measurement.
{"formula": "La2NiAu3Ge4", "space_group": "P-4m2", "property": "electric field gradients and quadrupole couplings", "method": {"name": "r²SCAN", "program": "our DFT code", "known_error": "These runs use's own PAW data, which differ from the ground state's."}, "notes": ["The gradients are for atoms at rest. Vzz is the tensor's principal value of largest size. A coupling is the size of eQVzz/h, for the isotope's tabulated quadrupole moment Q (Stone, IAEA, INDC(NDS)-0833, 2021). A site's number counts its element's sites in the structure's order.", "Spin–orbit coupling is left out, which can move the gradients at and beside Au. In our tests it moved some heavy elements' by next to nothing, and Bi's in Bi₂Se₃ by over half."], "caution": "Some of these results are doubtful; see the notes after them.", "values": {"sites": {"La": {"Vzz_1e21_V_per_m2": 4.49, "asymmetry": 0.18, "isotope": "139La", "quadrupole_coupling_size_MHz": 22.4, "highest_NQR_line_MHz": 4.78}, "Ni": {"Vzz_1e21_V_per_m2": -0.61, "asymmetry": 0.0, "isotope": "61Ni", "quadrupole_coupling_size_MHz": 2.38, "highest_NQR_line_MHz": 1.19}, "Au1": {"Vzz_1e21_V_per_m2": -7.14, "asymmetry": 0.0, "Vzz_axis": "along c", "isotope": "197Au", "quadrupole_coupling_size_MHz": 94.4, "highest_NQR_line_MHz": 47.2}, "Au2": {"Vzz_1e21_V_per_m2": -5.62, "asymmetry": 0.05, "Vzz_axis": "along c (towards a neighbouring Ge)", "isotope": "197Au", "quadrupole_coupling_size_MHz": 74.3, "highest_NQR_line_MHz": 37.2}, "Ge1": {"Vzz_1e21_V_per_m2": -8.35, "asymmetry": 0.0, "isotope": "73Ge", "quadrupole_coupling_size_MHz": 39.6, "highest_NQR_line_MHz": 6.59}, "Ge2": {"Vzz_1e21_V_per_m2": -8.57, "asymmetry": 0.0, "isotope": "73Ge", "quadrupole_coupling_size_MHz": 40.6, "highest_NQR_line_MHz": 6.77}, "Ge3": {"Vzz_1e21_V_per_m2": -3.77, "asymmetry": 0.71, "isotope": "73Ge", "quadrupole_coupling_size_MHz": 17.8, "highest_NQR_line_MHz": 2.85}}}, "structure": {"cell": {"a": 4.38, "c": 10.525}, "sites": [["La", "2g", 0, 0.5, 0.2385], ["Ni", "1a", 0, 0, 0], ["Au", "1b", 0.5, 0.5, 0], ["Au", "2g", 0, 0.5, 0.6375], ["Ge", "1c", 0.5, 0.5, 0.5], ["Ge", "1d", 0, 0, 0.5], ["Ge", "2g", 0, 0.5, 0.8789]], "relaxed_in": "r²SCAN", "starting_structure": "a calculated one from the Alexandria database"}, "ground_state": {"method": "r²SCAN", "program": "our DFT code", "energy_above_hull_meV_per_atom": 63, "magnetic_order": "none"}, "notes_on_the_results": {"notes": ["By Löwdin's projections in our DFT code, Au1's d orbitals hold 9.53 electrons, and dxy + dx²−y² − (dxz + dyz)/2 − dz² is +0.02, with z along the axis of Vzz; Au2's d orbitals hold 9.52 electrons, and dxy + dx²−y² − (dxz + dyz)/2 − dz² is +0.01, with z along the axis of Vzz. These counts move charge from anions to cations, so they compare only between sites with like neighbours, and to about 0.03 electron. A positive imbalance makes Vzz more positive, but uneven p orbitals, which aren't counted, often outweigh it.", "The gradient at Au1 and Au2 is less sure than the known error says. Those of linear gold(I) were 11 to 38% too small, and those of square-planar gold(III) up to 1.9 mm/s off, most of all where the measured one is near zero.", "The gradient at Ni is less sure than the known error says. In our repeats of gradients over 0.3 × 10²¹ V/m² that passed our other checks, our DFT code's and VASP's sizes differed by over a quarter at 17 of 48 sites of Ni, against 4% of the sites of most other elements.", "At La, Ni, Ge1, Ge2 and Ge3, a coarser mesh of k-points may change the gradient by up to a quarter, or by 0.04 × 10²¹ V/m² where it is small."]}, "run_times": {"this_property": ["Our DFT code, r²SCAN single point with electric field gradients (10 atoms, 1,960 k-points): 2.4 min on 4 vCPUs (Intel Xeon).", "Our DFT code, r²SCAN single point with electric field gradients on a coarser k-mesh as a check (10 atoms, 968 k-points): 90 s on 4 vCPUs (Intel Xeon).", "Our DFT code, r²SCAN single point (10 atoms, 432 k-points): 46 s on 4 vCPUs (AMD EPYC).", "Together these used 19 vCPU-minutes."]}}